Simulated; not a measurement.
{"formula": "Hg3CdCl8", "space_group": "R-3m", "property": "band gap", "method": {"name": "HSE06, without phonons or spin–orbit coupling, but for the values that name the coupling", "program": "dft", "known_error": "In our tests on 31 oxides and halides of Zn, Cd, Ga, In, Ge, Sn or Sb, HSE06's gap was nearly always narrower than the measured one, by 0.55 eV on average."}, "notes": ["The change that spin–orbit coupling makes to the gap is from HSE06 made self-consistent with it."], "structure": {"cell": {"a": 7.77, "c": 17.376}, "sites": [["Hg", "9d", 0.5, 0, 0.5], ["Cd", "3b", 0, 0, 0.5], ["Cl", "6c", 0, 0, 0.2506], ["Cl", "18h", 0.164, 0.836, 0.5836]], "relaxed_in": "r²SCAN+rVV10", "starting_structure": "a calculated one from the Alexandria database"}, "values": {"band_gap_eV": 3.41, "gap_type": "direct", "valence_top_at": "Γ", "conduction_bottom_at": "Γ", "least_direct_gap_eV": 3.41, "band_gap_with_spin_orbit_eV": 3.38, "least_direct_gap_with_spin_orbit_eV": 3.38}, "ground_state": {"method": "r²SCAN+rVV10", "program": "dft", "energy_above_hull_meV_per_atom": 21, "band_gap_eV": 2.57, "band_gap_with_spin_orbit_eV": 2.52, "magnetic_order": "none"}, "notes_on_the_results": {"notes": ["The remaining notes are on the crystal's structure and ground state.", "The crystal's relaxation began in space group C2/m with 12 atoms in the primitive cell, and ended within 0.03 Å of the higher symmetry of space group R-3m."]}, "run_times": {"this_property": ["HSE06 single point with band energies (12 atoms, 36 k-points, bands at 4 k-points): 29 s on 16 vCPUs (Intel Xeon).", "HSE06 single point (12 atoms, 16 k-points): 10 s on 16 vCPUs (Intel Xeon).", "HSE06+SOC single point (12 atoms, 16 k-points): 56 s on 16 vCPUs (Intel Xeon).", "Together these used 25 vCPU-minutes."]}}